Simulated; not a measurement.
{"formula": "Sr4Mg3Ag", "space_group": "P4/mmm", "property": "relaxed structure and formation energy", "method": {"name": "r²SCAN", "program": "dft", "known_error": "On alloys and other crystals with few anions or none in our tests, it missed measured formation enthalpies by 0.05 eV per atom and volumes by 1.5% on average."}, "notes": ["A learned potential took the relaxation's first steps, and DFT finished it. No distortion of lower symmetry was looked for, except any that an order of spins or orbitals brings, so the crystal may be unstable against one.", "The hull is built from a list of measured and predicted phases of these elements, in the same method. Most of those were relaxed by a learned potential and then loosely by DFT, which in a few left the potential's cell as it was.", "In our tests the cohesive energies of 22 transition metals missed by 0.4 eV per atom on average, and a compound carries its elements' errors in proportion.", "The states at the Fermi level are averaged over about 0.1 eV.", "A label such as Sr1 counts that element's sites, in the structure's order.", "The formation energy is relative to fcc Sr (ferromagnetic in r²SCAN, unlike the real metal; the moments lower it by about 8 meV per atom), hcp Mg and fcc Ag.", "Our list of phases has no other structure of this formula, so none was compared."], "structure": {"cell": {"a": 4.098, "c": 16.629}, "sites": [["Sr", "2g", 0, 0, 0.1291], ["Sr", "2g", 0, 0, 0.3879], ["Mg", "1c", 0.5, 0.5, 0], ["Mg", "2h", 0.5, 0.5, 0.2564], ["Ag", "1d", 0.5, 0.5, 0.5]], "relaxed_in": "r²SCAN", "before_relaxation": {"source": "a calculated one from the Alexandria database", "space_group": "P4/mmm", "cell": {"a": 4.072, "c": 16.757}, "sites": [["Sr", "2g", 0, 0, 0.1285], ["Sr", "2g", 0, 0, 0.3866], ["Mg", "1c", 0.5, 0.5, 0], ["Mg", "2h", 0.5, 0.5, 0.2566], ["Ag", "1d", 0.5, 0.5, 0.5]]}}, "values": {"formation_energy_eV_per_atom": -0.082, "energy_above_hull_meV_per_atom": 57, "cohesive_energy_eV_per_atom": 1.98, "band_gap_eV": 0.0, "states_at_fermi_level_per_eV_per_atom": 0.79, "unenhanced_sommerfeld_coefficient_mJ_per_K2_per_mol_of_atoms": 1.87, "density_g_per_cm3": 3.16, "volume_Å3_per_atom": 34.9, "magnetic_order": "none", "dimensions_of_bonding": 3, "is_polar": false, "nearest_neighbours_Å": {"Sr–Ag": 3.45, "Sr–Mg": 3.59}, "neighbours": {"Sr1": "8 Mg (4 at 3.59 and 4 at 3.61 Å) and 4 Sr at 4.10 Å", "Sr2": "4 Ag at 3.45 Å, 4 Mg at 3.63 Å and 5 Sr (1 at 3.73 and 4 at 4.10 Å)", "Mg1": "8 Sr at 3.61 Å", "Mg2": "8 Sr (4 at 3.59 and 4 at 3.63 Å)", "Ag": "8 Sr at 3.45 Å [cube]"}, "lowest_mixture_of_other_formulas": [{"formula": "Sr5MgAg2", "space_group": "I4/mcm", "share_of_atoms": 0.5, "formation_energy_eV_per_atom": -0.174, "structure_is_from": "Alexandria"}, {"formula": "SrMg2", "space_group": "P6_3/mmc", "share_of_atoms": 0.469, "formation_energy_eV_per_atom": -0.111, "structure_is_from": "the Materials Project"}, {"formula": "Sr", "share_of_atoms": 0.031}], "energy_above_that_mixture_meV_per_atom": 57}, "notes_on_the_results": {"notes": ["No moments survive from a start with parallel spins."]}, "run_times": {"relaxation_and_ground_state": ["The learned potential PET-MAD, first guess at the structure, which DFT may not use (8 atoms): 12 s on 4 vCPUs (AMD EPYC).", "r²SCAN single point, 4 runs (8 atoms): from 13 s (144 k-points, light settings) to 37 s (144 k-points, spin-polarised, light settings) on 4 vCPUs (AMD EPYC), summing to 94 s.", "r²SCAN relaxation, 2 runs (8 atoms, 243 k-points, spin-polarised, 7 steps): 79 to 94 s each on 16 vCPUs (AMD EPYC).", "r²SCAN single point with band energies (8 atoms, 196 k-points, bands at 103 k-points): 12 s on 16 vCPUs (AMD EPYC).", "Together these used 56 vCPU-minutes."]}}